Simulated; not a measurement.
{"material": "amorphous Ge₂₁Se₆₈Te₁₁", "nominal_atomic_percent": {"Ge": 21.0, "Se": 68.0, "Te": 11.0}, "how_its_cells_were_made": "A learned potential (a NEP) cooled 6 melts of about 100 atoms (starting temperature 1200 K) at 0.7 K/ps, under 0.3 GPa, and another, PET-MAD, annealed them. VASP, in r²SCAN+rVV10 without spin, then relaxed each glass's atoms and volume at 0 K. The melts were cooled under a load, which was chosen to bring six trial glasses near their measured densities. So fast a quench leaves more disorder than a real glass has, and the composition may really crystallise or unmix.", "cells": 6, "density": {"method": "The volume that VASP's r²SCAN+rVV10 gave after the learned potential's quench.", "known_error": "It was about 4% under the measured density in 32 chalcogenide glasses and films.", "g_per_cm3": 4.39}, "thermal_conductivity": {"method": "Calculated by the harmonic theory of Allen and Feldman, in r²SCAN+rVV10 without spin, by our plane-wave PAW DFT code. That relaxed each cell's atoms again at its volume, to 0.003 eV/Å, and found its force constants by perturbation theory, at 300 eV and Γ. They were interpolated to 4×4×4 wavevectors, with the long-ranged forces of the Born charges. Those forces are left out in cell 5, where the filled and empty levels at that k-point, which may be a defect's, lie within 0.5 eV, and the levels there are smeared by 0.05 eV. A mode's diffusivity sums its couplings to the others by the heat flux, and we gave that sum's delta function a Gaussian's standard deviation of 0.36 to 0.37 meV, which is four spacings of the lower half of the modes. The modes have Bose–Einstein statistics, and the structure is frozen at every temperature. Anharmonicity, the long free paths of sound waves, any electrons' heat and a film's interfaces are left out.", "known_error": "It usually reads low, and it failed its check on changes. For about 35 chalcogenide glasses and films at room temperature, it gave a median of about 0.75 of the measured value, and 0.6 to 1.15 for eight in ten. Most bulk selenides read about 0.7, as did Ge₂Sb₂Te₅, the best-measured film, while one laboratory's films and two Te-rich glasses mostly read high. It followed the changes among bulk Ge–Ga–Se glasses, but among like tellurides it did worse than assuming none. Other temperatures are unchecked, and many such glasses soften or crystallise below 600 K.", "numerical_tests": "In tests on about ten chalcogenide cells, another k-point moved the value at 300 K by up to 4%, and the recommended 500 eV by about 1% at most. Leaving out the Born charges' forces lowered it by 2 to 6%. VASP's force constants, with our own sum, gave 7% more in one cell. Twice the atoms moved GeSe₂'s by −1 ± 3%.", "at_300_k_w_per_m_k": 0.135, "its_standard_error_over_the_cells": 0.003, "by_cell_at_300_k_w_per_m_k": {"1": 0.14, "2": 0.123, "3": 0.141, "4": 0.139, "5": 0.133, "6": 0.132}, "thermal_diffusivity_at_300_k_mm2_per_s": 0.108, "by_temperature_w_per_m_k": {"100 K": 0.123, "150 K": 0.129, "200 K": 0.132, "250 K": 0.134, "300 K": 0.135, "400 K": 0.136, "500 K": 0.136, "600 K": 0.136}}, "minimum_thermal_conductivity": {"method": "Cahill and Pohl's formula, for comparison, with the speeds of sound from Voigt's averages of VASP's r²SCAN+rVV10 elastic constants. For those a learned potential proposed how the ions follow a strain.", "known_error": "It reads high. For about 35 chalcogenides, the value at 300 K was a median 1.3 times the measured one, and 1.1 to 2.1 for eight in ten. Such cells' Young's moduli average about 14% under the measured ones, so the speeds are probably a little low.", "longitudinal_and_transverse_speeds_km_per_s": [2.13, 1.13], "at_300_k_w_per_m_k": 0.24, "at_high_temperature_w_per_m_k": 0.25}, "thermodynamics": {"method": "Our harmonic sums over the same r²SCAN+rVV10 modes of our DFT code, at constant volume.", "known_error": "They weren't checked against measurements. They leave out anharmonicity, expansion, the glass transition and the configurational entropy.", "heat_capacity_j_per_g_k": {"100 K": 0.209, "150 K": 0.249, "200 K": 0.268, "250 K": 0.279, "300 K": 0.285, "400 K": 0.292, "500 K": 0.295, "600 K": 0.296}, "vibrational_entropy_at_300_k_j_per_k_and_mole_of_atoms": 42.2, "zero_point_energy_mev_per_atom": 26.4}, "vibrations": {"method": "Our sums over the same harmonic r²SCAN+rVV10 modes and Allen–Feldman diffusivities of our DFT code, with the cells pooled. A participation ratio is 1 where all atoms share a mode's energy equally.", "known_error": "They weren't checked against measurements. In four cells of various glasses, VASP's wavenumbers agreed within about 5 cm⁻¹ (root mean square). So small a cell describes the lowest band poorly, and overstates a localised mode's participation ratio.", "columns": ["per cent of the modes", "their mean diffusivity in mm²/s", "per cent of the conductivity at 300 K", "their mean participation ratio at Γ", "per cent of the infrared intensity at Γ, by the Born charges of cells 1, 2, 3, 4 and 6"], "by_wavenumber_per_cm": {"0 to 20": [3.3, 0.401, 13.1, 0.37, 0.1], "20 to 40": [9.7, 0.269, 25.5, 0.45, 0.5], "40 to 60": [10.9, 0.201, 21.3, 0.44, 1.1], "60 to 80": [11.1, 0.147, 15.9, 0.44, 1.9], "80 to 100": [10.5, 0.102, 10.3, 0.4, 3.3], "100 to 120": [8.3, 0.068, 5.4, 0.35, 3.0], "120 to 140": [4.7, 0.036, 1.6, 0.21, 1.7], "140 to 160": [1.7, 0.011, 0.2, 0.1, 1.4], "160 to 180": [1.6, 0.005, 0.1, 0.05, 1.5], "180 to 200": [5.4, 0.012, 0.6, 0.11, 3.6], "200 to 220": [4.7, 0.01, 0.4, 0.07, 4.6], "220 to 240": [4.6, 0.008, 0.3, 0.06, 7.9], "240 to 260": [6.0, 0.027, 1.4, 0.12, 27.6], "260 to 280": [7.9, 0.031, 2.1, 0.16, 23.2], "280 to 300": [5.9, 0.025, 1.2, 0.12, 10.9], "300 to 320": [3.7, 0.017, 0.5, 0.09, 7.4], "320 to 340": [0.1, 0.002, 0.0, 0.05, 0.2]}}, "dielectric_response": {"method": "Perturbation theory in r²SCAN+rVV10 by our DFT code, on one shifted k-point, with the ions' part from the harmonic modes at Γ. One soft mode can dominate that part in a cell, so these are medians over cells 1, 2, 3, 4 and 6.", "known_error": "These weren't checked against measurements, and defect levels in a quenched cell's gap can inflate them. In 99 chalcogenide cells the electronic constant was a median 6% above that of a method in VASP, and the static one 9%. In cell 1, the program warned that the k-points may be too few for this response.", "electronic_dielectric_constant": 7.28, "static_dielectric_constant": 9.96, "mean_born_charges_e": {"Ge": 2.47, "Se": -0.84, "Te": 0.55}}, "run_times": ["r²SCAN+rVV10 relaxation, perturbation theory with a field and Allen–Feldman sums in our DFT code, 5 runs (100 atoms): 1,069 to 2,637 s each on 16 vCPUs (AMD EPYC).", "r²SCAN+rVV10 relaxation, perturbation theory and Allen–Feldman sums in our DFT code (100 atoms): 1,051 s on 16 vCPUs (AMD EPYC)."]}